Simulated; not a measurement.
{"formula": "Sr2SnO4", "space_group": "Cmce", "property": "point defect", "of": {"defect": "Sn on Sr's site"}, "method": {"name": "DD-RSH-CAM supercell at one k-point, with the atoms held where r²SCAN left them after a search in PBEsol, and corrected for its size", "program": "VASP 6.6.1, with our DFT code for the band gap and the permittivities, and pydefect 0.10.1 for the correction", "known_error": "This sort of defect wasn't checked systematically, but donors' levels deeper than 0.1 eV were 0.4 eV from measured ones on average, and anion vacancies' 0.2 eV."}, "notes": ["Charges from +2 to 0 were calculated, in a supercell of 84 atoms whose images lie 11.6 Å apart. There, at one mean-value k-point, away from Γ, VASP relaxed nine defect structures with PBEsol, and then, with r²SCAN, the best at each charge that the defect held. A relaxation stops, often at its first step in the second functional, once it is predicted to gain under 4 meV more in the first or 8 meV in the second, and that gain is counted. One that runs out of steps may have up to 50 meV left. The size correction (after Kumagai and Oba) uses a static permittivity of 11 to 28 by axis.", "VASP then ran DD-RSH-CAM on three of the defect's structures and on the perfect cell, with the atoms held. Those are the states that were stable in r²SCAN or might become so, and the hybrid hasn't tested any other charge. The valence-band top is the perfect cell's highest level, moved by r²SCAN's step from its k-point to the true top, and the gap of 6.1 eV is DD-RSH-CAM's by our DFT code. These values leave out spin–orbit coupling, which hardly changes the ground state's gap. DD-RSH-CAM's share of exact exchange falls from 100% at short range to 28% at long range, which is the inverse of the crystal's electronic permittivity, and is half way between at 0.3 Å.", "In our tests on nine oxides of Zn, Cd or main-group metals, DD-RSH-CAM's gap was always wider than the measured one, by 0.7 eV on average. So this gap may be too wide, and levels may lie nearer one edge or both than is given.", "The remaining notes are on the crystal's structure and ground state.", "The gap in r²SCAN is typically 20 to 30% too narrow, by our tests."], "caution": "Some of these results are doubtful; see the notes after them.", "structure": {"cell": {"a": 5.719, "b": 12.534, "c": 5.806}, "sites": [["Sr", "8f", 0, 0.1469, 0.4873], ["Sn", "4a", 0, 0, 0], ["O", "8e", 0.25, 0.4834, 0.25], ["O", "8f", 0, 0.1628, 0.0466]], "relaxed_in": "r²SCAN", "starting_structure": "a calculated one from the Materials Project"}, "values": {"host_band_gap_eV": 6.14, "stable_charges": [2, 0], "further_charges_may_be_stable": true, "transition_levels": [{"charges": "+2/0", "above_valence_band_eV": 3.49, "below_conduction_band_eV": 2.64}]}, "ground_state": {"method": "r²SCAN", "program": "our DFT code", "energy_above_hull_meV_per_atom": 0, "magnetic_order": "none"}, "notes_on_the_results": {"notes": ["As the Fermi level rises through the gap, the defect's charge goes from +2 to 0. (+2/0) lies 3.49 eV above the valence-band top and 2.64 eV below the conduction-band bottom. It takes more than one electron at once (negative U), and there the charge +1 lies 0.46 eV higher. No negative state was found to be stable in the gap.", "Counting from the valence-band top, the study from r²SCAN's energies, in HSE06's gap of 4.6 eV, has (+2/0) at 2.41 eV. That puts (+2/0) 2.19 eV below HSE06's conduction-band bottom.", "At a charge of +2, it has 6 O at 2.02 to 2.37 Å, where Sr had 8 O at 2.41 to 2.87 Å (of which 2 O are now 3.32 to 3.60 Å away), and lies 0.4 Å off the site, and one O atom has moved 0.8 Å towards the defect's site. At a charge of 0, it has 4 O at 2.14 to 3.02 Å, where Sr had 8 O at 2.41 to 2.87 Å (of which 4 O are now 3.05 to 3.34 Å away), and lies 0.4 Å off the site.", "At a charge of +1, DD-RSH-CAM leaves a force of 0.8 eV/Å, net of any in the perfect cell, on an atom of a localised state that misses being stable by 0.46 eV, so that state might gain up to some tenths of an eV by relaxing.", "No run was made at a negative charge, since the search stops where PBEsol shows no level of the defect's own for more electrons, so such a state isn't ruled out.", "Places off the site weren't searched at a charge of +2, and so small an ion may lie lower at one. Only the nearest neighbours are listed, so longer bonds may be left out.", "Another form of this crystal is 1 meV per atom lower, so this one may be unstable to a distortion that this supercell can't hold."]}, "run_times": {"this_property": ["Our DFT code, r²SCAN DFPT permittivity and Born charges with their ground state (14 atoms, 48 k-points, further k-points of its own for the field's response): 14 s on 16 vCPUs (AMD EPYC).", "Our DFT code, RPA@r²SCAN dielectric matrix at one q-point with its ground state (14 atoms, 4 k-points, 868 empty bands, 150 eV screening cutoff): 17 s on 16 vCPUs (AMD EPYC).", "Our DFT code, DD-RSH-CAM single point (14 atoms, 36 k-points): 32 s on 16 vCPUs (AMD EPYC).", "Our DFT code, DD-RSH-CAM's screened stand-in single point with band energies (14 atoms, 36 k-points, bands at 1 k-point): 29 s on 16 vCPUs (AMD EPYC).", "Our DFT code, r²SCAN single point (14 atoms, 48 k-points): 7 s on 4 vCPUs (AMD EPYC).", "Our DFT code, HSE06 single point with band energies (14 atoms, 36 k-points, bands at 1 k-point): 25 s on 16 vCPUs (AMD EPYC).", "Our DFT code, r²SCAN single point with band energies (14 atoms, 90 k-points, bands at 4 k-points): 12 s on 4 vCPUs (AMD EPYC).", "Our DFT code, r²SCAN DFPT Γ-point phonons, permittivity and Born charges with their ground state (14 atoms, 48 k-points, further k-points of its own for the field's response): 28 s on 16 vCPUs (AMD EPYC).", "pydefect, finite-size charge corrections, 8 runs: 2 to 3 s each on 4 vCPUs (AMD EPYC), summing to 20 s.", "Its runs, timed or not, include those on the perfect crystal, and the semilocal search for the defect's structures."]}}